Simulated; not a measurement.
{"formula": "PtSeO3", "space_group": "C2/m", "property": "spin–orbit splittings at the band edges", "method": {"name": "r²SCAN with spin–orbit coupling", "program": "dft", "known_error": "In our tests on 11 semiconductors with no atom heavier than tellurium, r²SCAN's split-off energies were typically 5% under the measured ones (in Carrier and Wei, arXiv:cond-mat/0403409), while its gaps are usually too narrow, and its spin splittings have had only one test against measurement (Sakano et al., arXiv:1205.3005)."}, "notes": ["The bands, and so the gap, were made self-consistent with spin–orbit coupling, with no atom moved.", "The crystal has an inversion, which with time reversal keeps every level twofold, so no band's spins are split.", "Coordinates of k are in the reciprocal axes of the conventional cell.", "The remaining notes are on the crystal's structure and ground state.", "With spin–orbit coupling a gap in r²SCAN+rVV10 is usually too narrow, so it needn't be nearer the real one than the gap without."], "caution": "The crystal's structure or ground state is in some doubt; see the notes after the results.", "structure": {"cell": {"a": 6.775, "b": 6.977, "c": 6.96, "beta": 117.62}, "sites": [["Pt", "4e", 0.25, 0.25, 0], ["Se", "4i", 0.1756, 0, 0.3633], ["O", "4i", 0.1055, 0, 0.8616], ["O", "8j", 0.2234, 0.3054, 0.7057]], "relaxed_in": "r²SCAN+rVV10", "starting_structure": "a calculated one from the Alexandria database"}, "values": {"r²SCAN_gap_without_the_coupling_eV": 0.95, "r²SCAN_gap_with_the_coupling_eV": 0.83, "valence_top_at": "zone-boundary point k = (0, 0, 0.5)", "conduction_bottom_at": "Γ", "valence_spin_splitting_meV": 0, "valence_spin_splitting_coefficient_α_eV_Å": 0, "conduction_spin_splitting_meV": 0, "conduction_spin_splitting_coefficient_α_eV_Å": 0}, "ground_state": {"method": "r²SCAN+rVV10", "program": "dft", "energy_above_hull_meV_per_atom": 95, "magnetic_order": "none"}, "notes_on_the_results": {"notes": ["Without the coupling, the valence edge at the zone-boundary point k = (0, 0, 0.5) has three levels within 737 meV. With it, the second pair of levels there lies 612 meV lower than the first, and the third 1.13 eV lower. The closest fit to one threefold level has a split-off energy of 650 meV. That doesn't count as a value, since levels so far apart may be unrelated, and fit by chance.", "Without the coupling, the conduction edge isn't a threefold level that lies clear of the other bands, so it gets no split-off energy.", "The remaining notes are on the crystal's structure and ground state.", "Another structure of this formula, one built by analogy with a form of PdSeO₃, in space group P2_1/m, lies 16 meV per atom below the crystal.", "In our tests on compounds of Rh, Ir, Pd, Pt or Au with oxygen or a halogen, so narrow a gap in r²SCAN+rVV10 was typically 45 to 65% narrower than HSE06's, which may itself be too wide."]}, "run_times": {"this_property": ["r²SCAN single point, 2 runs (10 atoms): 8 s (64 k-points) and 15 s (256 k-points) on 4 vCPUs.", "r²SCAN single point with band energies (10 atoms, 192 k-points, bands at 241 k-points): 9 s on 16 vCPUs (AMD EPYC).", "r²SCAN single point with band energies, 2 runs (10 atoms, 192 k-points): 14 s (bands at 37 k-points) and 14 s (bands at 30 k-points) on 4 vCPUs (AMD EPYC).", "r²SCAN+SOC single point with band energies (10 atoms, 128 k-points, with a search for the band edges over many further k-points): 13 s on 16 vCPUs (AMD EPYC).", "Together these used 9.3 vCPU-minutes."]}}